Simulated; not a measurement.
{"material": "amorphous SiO₂/largely crystalline HfO₂ with an oxide layer of Lu, at 3.6×10¹⁴ cations/cm²", "family": "thinner and thicker dipole layers between amorphous silica and largely crystalline hafnia", "design": {"dopant": "Lu", "codopant": null, "share": 50, "cations": 4}, "added_cations_1e14_per_cm2": {"Lu": 3.63}, "method": "Learned potentials made this structure. NEP89 quenched the two films, and PET-MAD relaxed them, and then, with every mass set to 25 u, melted the middle of the stack at 5000 K, held it at 3200 K for 4.5 ps, cooled it to 1400 K in 9 ps and then to 100 K, and relaxed it. r²SCAN at 500 eV (PAW, Γ point, dipole correction) then relaxed it for up to 12 steps, towards 0.12 eV/Å. Atoms tagged 0 stayed where the potentials put them, and those tagged 2 moved as one body. The undoped stacks' and crystalline oxides' values were calculated beforehand in the DFT code, with the same PAW files. A threshold shift is the vacuum step of a blank, which is the same stack with a layer of HfO₂, less this stack's. The blank's layer has as many cations as this one. What HSE06 adds to the blank is taken from a blank with eight. No cell was tested for whether bonds still join the silica to the hafnia.", "check_against_measurements": "At this dose the method failed its check. With La, Al and Y, mean shifts from the blank were 0.165 V off, where predicting no shift gives 0.166, though the three came out in the measured order. From the stack with no layer, which wasn't the check's zero, they were 0.05 V off. The measured values were interpolated or scaled from other doses, and the other elements and quantities are unchecked at this one. No measured shift was compared for Lu.", "limits": "There is no silicon channel, gate metal or fixed charge, and the layer was put at the interface by hand. The potentials have no explicit long-range electrostatics. PET-MAD's energies favour large dipoles more than r²SCAN's do, so it probably exaggerates differences between layers. The slab's free faces can set its gap. The melt's height is fixed by an assumed volume for each oxide, which the added thickness mostly repeats.", "note": "This is one small glass. Its step scatters from glass to glass by 0.6 to 1.2 V, depending on the layer, so only the mean of many is a prediction. A state's shares are as the DFT code divides it among the atoms, and another division would give other shares.", "zero_of_the_shifts": "The blank only adds HfO₂ to HfO₂, which should shift nothing, yet its vacuum step lies 0.21 ± 0.05 V from that of the stack with no layer, for an unknown cause. So the zero of these shifts is unsure by about that much, and those from the blank were mostly more negative than the measured ones. This layer's mean shift is negative from the blank and positive from the stack with no layer, so the calculation doesn't show which way it moves a threshold.", "threshold_shift_of_all_cells_V": {"mean": -0.047, "standard_error": 0.087, "cells": 128, "mean_from_the_stack_with_no_layer": 0.166}, "r2SCAN": {"vacuum_step_hafnia_less_silica_eV": -2.617, "slab_gap_eV": 3.426, "highest_filled_state_shares": {"O": 0.92, "Si": 0.04, "Hf": 0.0, "Lu": 0.04}, "lowest_empty_state_shares": {"O": 0.39, "Si": 0.0, "Hf": 0.61, "Lu": 0.0}, "threshold_shift_V": 1.085, "largest_force_left_eV_per_angstrom": 2.73, "dopants": {"Lu": {"effective_coordination_number": 5.06, "oxygen_bond_angstrom": 2.21, "share_of_its_oxygens_on_Si": 0.75, "share_of_its_oxygens_on_Hf": 0.55}}, "Si_O_Si_bridges": 42, "oxygens_on_one_Si": 13, "O_O_bonds": 0}, "structure_from_the_learned_potentials": {"cell_angstrom": [10.5, 10.5, 28.0], "elements": "O O O O O O Si O Si Si Si O O O O O Si Si Si O O O O O O Si Si Si O O O Si O O O O Si O O O O Si O O O O Si Si O O Si Si O O Si O O O O O Si Si Si Si O O O Si O O O Si O O Hf O O Hf Hf Hf O O O Hf O O O O Hf O O O Hf O O Hf O O O O Hf O Hf O O Hf O O O O O O Hf Hf Hf O Hf Hf O O O Hf Hf O Hf O O O Hf O Hf O O O O O O O O Hf Hf O O Hf O Lu O O Lu Lu O O O Lu", "tags": "0100011001001011101011011001110111101000011011110111000011000001101010102222111211211221221221212221112212222111221111111222111212112121212222111111111111", "positions_angstrom": [[2.609, 7.785, 8.512], [0.105, 8.975, 13.367], [5.663, 5.964, 8.729], [4.306, 8.141, 6.563], [8.296, 1.01, 6.4], [2.186, 8.052, 12.609], [7.748, 0.05, 11.649], [8.242, 5.737, 7.724], [5.286, 4.387, 8.662], [8.209, 5.421, 13.63], [10.488, 8.053, 6.677], [6.395, 3.799, 7.653], [1.066, 2.904, 13.013], [2.153, 3.563, 5.943], [5.458, 3.828, 10.207], [1.06, 9.198, 10.517], [0.294, 4.244, 12.574], [8.825, 5.439, 6.237], [1.25, 7.929, 9.445], [3.838, 4.085, 8.0], [4.669, 1.289, 10.225], [0.976, 5.679, 12.94], [0.274, 1.742, 6.233], [6.962, 1.793, 11.441], [3.327, 5.704, 11.868], [6.728, 1.001, 6.73], [0.624, 3.317, 6.478], [1.144, 9.36, 12.167], [7.84, 7.037, 9.941], [9.184, 0.415, 10.957], [6.477, 1.127, 8.358], [5.671, 0.256, 9.464], [9.381, 4.259, 13.426], [6.63, 10.036, 10.528], [4.986, 2.897, 12.52], [6.797, 8.0, 7.748], [0.164, 3.417, 9.598], [1.538, 8.068, 6.16], [9.853, 0.628, 8.428], [2.889, 5.972, 6.488], [6.051, 10.086, 6.306], [1.982, 6.496, 11.956], [0.805, 1.964, 10.068], [4.785, 4.361, 5.584], [1.657, 0.331, 12.583], [0.242, 4.351, 10.917], [1.507, 1.51, 13.774], [9.8, 1.334, 9.833], [9.567, 6.902, 5.939], [9.116, 2.825, 9.572], [5.309, 8.653, 15.355], [7.547, 7.408, 11.513], [9.976, 4.324, 5.908], [4.895, 9.647, 8.628], [7.15, 6.618, 8.541], [6.222, 2.207, 5.746], [6.043, 7.003, 11.819], [1.304, 6.708, 10.492], [7.487, 4.775, 5.474], [0.604, 3.731, 8.032], [3.409, 4.463, 6.466], [5.507, 8.925, 7.31], [6.265, 3.812, 6.032], [5.478, 2.379, 11.093], [4.529, 6.924, 18.361], [0.049, 7.833, 8.329], [6.56, 8.86, 14.429], [2.859, 7.511, 6.928], [8.076, 8.878, 12.022], [9.984, 9.557, 6.328], [7.94, 0.474, 13.246], [9.77, 0.587, 6.821], [8.843, 3.603, 20.512], [1.85, 8.854, 20.518], [7.093, 10.268, 20.997], [3.593, 1.208, 22.526], [1.792, 4.643, 16.794], [1.804, 8.178, 14.859], [1.73, 3.379, 18.363], [5.345, 2.355, 22.1], [1.581, 9.625, 16.485], [4.935, 1.738, 17.633], [3.599, 8.899, 22.477], [0.064, 0.918, 16.863], [3.79, 9.152, 15.002], [1.846, 6.132, 20.709], [7.096, 6.459, 22.521], [10.29, 7.562, 18.364], [7.095, 5.018, 20.996], [1.846, 3.604, 20.514], [5.546, 9.688, 16.705], [5.348, 3.601, 20.513], [3.594, 10.267, 21.0], [7.288, 7.593, 17.914], [8.845, 8.852, 20.515], [7.035, 5.945, 16.791], [0.096, 6.458, 22.523], [5.344, 0.88, 20.711], [7.095, 1.209, 22.522], [6.197, 1.515, 15.392], [0.275, 6.039, 17.092], [5.411, 4.656, 16.723], [8.844, 2.356, 22.097], [3.596, 3.65, 22.471], [2.101, 7.046, 17.646], [1.847, 7.603, 22.101], [1.846, 0.882, 20.71], [0.094, 1.21, 22.524], [3.597, 6.457, 22.522], [2.009, 1.693, 17.278], [7.964, 6.263, 14.992], [3.575, 4.374, 18.754], [0.095, 10.269, 21.0], [3.596, 5.018, 20.995], [8.81, 8.882, 18.343], [7.085, 10.033, 18.859], [5.437, 3.476, 18.412], [3.645, 5.909, 16.85], [7.074, 4.854, 18.775], [0.344, 1.132, 14.884], [2.867, 6.587, 15.133], [5.346, 7.604, 22.097], [1.845, 2.355, 22.099], [0.094, 8.9, 22.475], [5.376, 8.626, 18.458], [3.559, 9.672, 18.749], [7.156, 2.325, 18.604], [8.845, 0.879, 20.709], [1.701, 8.819, 18.365], [5.344, 8.852, 20.512], [6.964, 0.95, 17.086], [8.795, 9.918, 16.571], [5.346, 6.13, 20.707], [0.162, 4.775, 18.884], [7.093, 8.901, 22.472], [8.76, 2.011, 16.744], [7.095, 3.652, 22.473], [5.351, 7.129, 15.979], [0.092, 3.651, 22.47], [0.095, 5.019, 20.996], [8.846, 7.604, 22.1], [8.846, 6.131, 20.709], [0.064, 10.112, 18.752], [8.841, 3.462, 18.332], [8.524, 6.456, 12.427], [5.219, 5.159, 12.133], [0.159, 7.312, 15.57], [2.914, 1.602, 14.514], [6.844, 2.339, 13.651], [8.611, 9.172, 14.271], [8.934, 5.004, 16.971], [6.861, 4.52, 13.456], [10.482, 2.291, 18.486], [3.632, 0.681, 16.202]]}, "structure_after_r2SCAN": {"cell_angstrom": [10.5, 10.5, 28.0], "elements": "O O O O O O Si O Si Si Si O O O O O Si Si Si O O O O O O Si Si Si O O O Si O O O O Si O O O O Si O O O O Si Si O O Si Si O O Si O O O O O Si Si Si Si O O O Si O O O Si O O Hf O O Hf Hf Hf O O O Hf O O O O Hf O O O Hf O O Hf O O O O Hf O Hf O O Hf O O O O O O Hf Hf Hf O Hf Hf O O O Hf Hf O Hf O O O Hf O Hf O O O O O O O O Hf Hf O O Hf O Lu O O Lu Lu O O O Lu", "tags": "0100011001001011101011011001110111101000011011110111000011000001101010102222111211211221221221212221112212222111221111111222111212112121212222111111111111", "positions_angstrom": [[2.609, 7.785, 8.512], [0.398, 8.638, 13.295], [5.663, 5.964, 8.729], [4.306, 8.141, 6.563], [8.296, 1.01, 6.4], [2.479, 7.863, 12.327], [7.809, -0.039, 11.628], [8.242, 5.737, 7.724], [5.286, 4.387, 8.662], [8.504, 5.419, 13.754], [10.488, 8.053, 6.677], [6.395, 3.799, 7.653], [1.263, 2.87, 12.85], [2.153, 3.563, 5.943], [5.586, 3.721, 10.094], [1.064, 9.059, 10.483], [0.48, 4.216, 12.453], [8.825, 5.439, 6.237], [1.254, 7.845, 9.392], [3.838, 4.085, 8.0], [4.796, 1.289, 10.438], [1.26, 5.619, 12.755], [0.274, 1.742, 6.233], [7.084, 1.76, 11.604], [3.558, 5.488, 11.552], [6.728, 1.001, 6.73], [0.624, 3.317, 6.478], [1.357, 9.156, 12.083], [7.805, 6.897, 9.98], [9.249, 0.359, 10.965], [6.477, 1.127, 8.358], [5.67, 0.277, 9.491], [9.637, 4.261, 13.417], [6.682, 10.029, 10.501], [5.326, 3.15, 12.63], [6.797, 8.0, 7.748], [0.155, 3.38, 9.563], [1.538, 8.068, 6.16], [9.853, 0.628, 8.428], [2.889, 5.972, 6.488], [6.051, 10.086, 6.306], [2.249, 6.315, 11.632], [0.818, 1.947, 10.046], [4.785, 4.361, 5.584], [1.777, 0.181, 12.381], [0.245, 4.335, 10.861], [1.683, 1.409, 13.484], [9.812, 1.305, 9.838], [9.567, 6.902, 5.939], [9.115, 2.788, 9.596], [5.415, 8.121, 14.886], [7.508, 7.221, 11.53], [9.976, 4.324, 5.908], [4.895, 9.647, 8.628], [7.15, 6.618, 8.541], [6.222, 2.207, 5.746], [6.109, 6.681, 12.061], [1.382, 6.528, 10.3], [7.487, 4.775, 5.474], [0.604, 3.731, 8.032], [3.409, 4.463, 6.466], [5.507, 8.925, 7.31], [6.265, 3.812, 6.032], [5.655, 2.498, 11.16], [4.627, 6.259, 17.708], [0.049, 7.833, 8.329], [6.63, 8.587, 14.028], [2.859, 7.511, 6.928], [8.128, 8.721, 11.835], [9.984, 9.557, 6.328], [8.075, 0.225, 13.248], [9.77, 0.587, 6.821], [8.894, 2.925, 19.996], [1.901, 8.176, 20.003], [7.145, 9.59, 20.482], [3.645, 0.53, 22.011], [1.885, 4.073, 16.329], [1.984, 7.381, 14.485], [1.776, 2.73, 17.879], [5.396, 1.677, 21.584], [1.471, 9.059, 15.968], [4.962, 1.038, 17.344], [3.65, 8.221, 21.962], [0.116, 0.329, 16.322], [3.855, 8.568, 14.679], [1.898, 5.454, 20.194], [7.147, 5.78, 22.006], [10.463, 6.942, 17.783], [7.146, 4.34, 20.48], [1.897, 2.926, 19.999], [5.657, 9.031, 16.296], [5.4, 2.923, 19.998], [3.646, 9.589, 20.485], [7.339, 6.917, 17.538], [8.896, 8.174, 20.0], [7.061, 5.337, 16.252], [0.148, 5.78, 22.008], [5.395, 0.202, 20.196], [7.147, 0.531, 22.006], [5.949, 0.997, 15.053], [0.285, 5.371, 16.557], [5.397, 3.984, 16.184], [8.896, 1.677, 21.582], [3.648, 2.972, 21.956], [2.266, 6.663, 16.604], [1.899, 6.925, 21.586], [1.897, 0.204, 20.195], [0.146, 0.532, 22.009], [3.648, 5.778, 22.007], [2.109, 1.032, 16.888], [8.338, 6.476, 15.02], [3.617, 3.724, 18.277], [0.147, 9.591, 20.484], [3.647, 4.34, 20.48], [8.872, 8.219, 17.868], [7.166, 9.395, 18.372], [5.472, 2.826, 17.918], [3.716, 5.203, 16.283], [7.112, 4.207, 18.225], [0.5, 1.002, 14.545], [3.406, 5.784, 14.363], [5.397, 6.926, 21.582], [1.897, 1.677, 21.584], [0.146, 8.222, 21.96], [5.463, 7.948, 17.976], [3.615, 8.972, 18.256], [7.218, 1.674, 18.145], [8.896, 0.201, 20.194], [1.752, 8.228, 17.786], [5.395, 8.174, 19.997], [7.005, 0.328, 16.608], [8.876, 9.404, 16.195], [5.397, 5.452, 20.192], [0.19, 4.115, 18.364], [7.144, 8.223, 21.956], [8.614, 1.546, 16.067], [7.147, 2.974, 21.958], [5.559, 6.505, 15.266], [0.144, 2.973, 21.955], [0.146, 4.341, 20.481], [8.897, 6.926, 21.585], [8.898, 5.453, 20.194], [0.134, 9.444, 18.302], [8.852, 2.832, 17.776], [8.628, 6.425, 12.487], [4.974, 5.298, 13.126], [0.351, 6.442, 14.951], [3.096, 1.46, 14.225], [7.146, 2.139, 13.774], [8.727, 8.623, 13.918], [8.982, 4.39, 16.4], [7.165, 4.504, 14.163], [10.465, 1.664, 17.88], [3.809, 0.218, 15.694]]}, "run_times": ["melt and quench of 2 cells with the learned potential PET-MAD, 64 runs (154 atoms): 1,735 to 4,875 s each on 4 vCPUs (AMD EPYC, Intel Xeon).", "r²SCAN relaxation, 128 runs (154 atoms): 93 to 988 s each on 16 vCPUs (AMD EPYC, Intel Xeon).", "HSE06 single point, 4 runs (154 atoms): 385 to 633 s each on 16 vCPUs (AMD EPYC, Intel Xeon)."]}